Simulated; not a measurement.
{"property": "binding energies and charge levels of a defect pair", "host": "β-Ga₂O₃", "formula": "Ga2O3", "space_group": "C2/m", "defect": "Hf on a site of Ga next to an interstitial O", "symbol": "Hf_Ga–O_i", "method": "The defects' values and the gaps are calculated by DFT, and not measured. The main ones are the hybrid HSE06's, with PBE0's and r²SCAN's beside them where those were obtained. The program is the DFT code, a plane-wave PAW code, at 420 eV, with one mean-value k-point in each supercell. In every functional the cell is held at r²SCAN's lattice, and the host's sites and the distances between them are r²SCAN's. At each charge r²SCAN relaxed many starts in the small cell (sites, bonds made or broken, spins and random moves), and the best of those in the main cell. HSE06 then relaxed the best few at the charges that might be stable, with further starts where a carrier might settle on one atom. PBE0, whose gap is wider, relaxed HSE06's lowest states again. Charged cells have Kumagai and Oba's correction (Phys. Rev. B 89, 195205), by our own code, with the static permittivity. Band edges are the perfect crystal's in the same functional, a hybrid's from a coarse mesh plus r²SCAN's change to a fine one, and they aren't shifted to the measured gap. As a check of the size, r²SCAN's lowest structures were relaxed again in the large cell. There is no spin–orbit coupling, dispersion term or vibrational energy. Each run's spin is collinear and fixed. Open shells with no net spin were tried only on dangling bonds in a covalent crystal, or where some moments had turned over by themselves. Holes on separate anions were mostly tried only with parallel spins, so their net spin is undecided.", "known_error": "Against 60 measured levels of pairs, most of them in Si and none a deep one in an oxide, this method's HSE06 missed by 0.09 eV on average and by at most 0.42, so close levels or spins may be in the wrong order, and 14 of the 60 came out metastable or at or beyond a band's edge. Against 18 measured binding energies HSE06 missed by 0.21 eV on average and by at most 0.74, nearly always binding too strongly. Other functionals' values weren't checked against measurements. Levels in wide-gap oxides and nitrides are probably less sure, since they move with the share of exact exchange. The large cell moved about 95% of r²SCAN's levels and bindings by 0.09 eV or less, though it tends to move a layered host's further. Searching 61 defects again, with three times the random moves, found a lower state in HSE06 for 5 of them, by 0.2 to 0.5 eV, and at 7 of 183 stable charges.", "definitions": "The two parts are nearest neighbours of their kinds of site, and an interstitial lies beside its partner or on an atom beside it. A binding energy is the separate parts' energy less the pair's, so it's positive where they attract. At a fixed charge the parts share it in the cheapest way that their counted states allow, which may leave a hole (h⁺) or an electron (e⁻) to the crystal. At a given Fermi level each has its own stable charge, and electrons come and go at that level. A neutral defect is the lowest of its neutral state and its charged ones with their carriers given to the crystal, at the band's edge or self-trapped. Each charge has the lowest sites, shape and spin that were found for it, so a level may join states on unlike sites. Levels are thermodynamic. Stable charges, structures and unlabelled values are HSE06's. A level at or just beyond an edge is of a localised state, and may lie inside the real gap, above all where HSE06's is too narrow. Another functional's values are for the same charges, from its own valence band, and may lie outside its own gap. They're left out where no such state was obtained in it, or its lowest isn't counted. A state isn't counted if a carrier has over 30% of its weight spread on the far half of the atoms, so shallow, hydrogen-like levels are missing, and such a donor or acceptor shows as charged across the gap. Nor is one in which the host breaks down at an extreme charge, by joining its anions with more holes than the parts bring or by further atoms leaving their sites, though most that have a milder charge's shape do count, as do most pairs with v_O at +2. Such states weren't searched in full. A state's energy is its cell's less the perfect cell's, with its electrons exchanged at the valence band's top and no reservoir for its atoms. Its nearest atoms are in Å from its middle. An atom's moment is the spin in its share of the cell, which can be a neighbour's dangling bond's. A small v is a vacancy.", "notes_with_values_in_HSE06_unless_they_name_another_method": ["Some of these results are doubtful; see the notes after them."], "band_gap_eV": {"HSE06": 4.18, "PBE0": 4.9, "r2SCAN": 3.03}, "binding_energies": {"at_fixed_charge": [{"reaction": "Hf_Ga(+1) + O_i(+1) → Hf_Ga–O_i(+2)", "binding_eV": {"HSE06": -0.18, "PBE0": -0.18, "r2SCAN": -0.13, "r2SCAN_in_the_large_cell": -0.13}}, {"reaction": "Hf_Ga(+1) + O_i(0) → Hf_Ga–O_i(+1)", "binding_eV": {"HSE06": 0.39, "PBE0": 0.38, "r2SCAN": 0.49, "r2SCAN_in_the_large_cell": 0.5}}, {"reaction": "Hf_Ga(+1) + O_i(-2) → Hf_Ga–O_i(-1)", "binding_eV": {"HSE06": 2.1, "PBE0": 2.11, "r2SCAN": 2.1, "r2SCAN_in_the_large_cell": 2.11}}], "by_fermi_level_in_HSE06": [{"fermi_level": "the host's own trapped hole's", "reaction": "Hf_Ga(+1) + O_i(+1) → Hf_Ga–O_i(+2)", "doubt": "Undecided, since in HSE06 it would move by -0.3 eV with the rearranged states that aren't counted.", "binding_eV": {"HSE06": -0.18}}, {"fermi_level": "mid-gap", "reaction": "Hf_Ga(+1) + O_i(0) → Hf_Ga–O_i(+1)", "binding_eV": {"HSE06": 0.39}}, {"fermi_level": "the conduction band's bottom", "reaction": "Hf_Ga(+1) + O_i(-2) → Hf_Ga–O_i(-1)", "binding_eV": {"HSE06": 2.1}}], "between_neutral_defects_in_HSE06": {"binding_eV": {"HSE06": 1.96}, "with_their_carriers_in_the_crystal": ["Hf_Ga(+1)"]}}, "stable_charges_in_HSE06": [2, 1, -1], "charge_transition_levels": [{"transition": "(+2/+1)", "above_valence_band_eV": {"HSE06": 0.89, "PBE0": 1.28, "r2SCAN": 0.02, "r2SCAN_in_the_large_cell": 0.02}, "below_conduction_band_in_HSE06_eV": 3.3}, {"transition": "(+1/-1)", "above_valence_band_eV": {"HSE06": 2.43, "PBE0": 2.83, "r2SCAN": 1.54, "r2SCAN_in_the_large_cell": 1.54}, "below_conduction_band_in_HSE06_eV": 1.75}], "levels_of_metastable_charges_between": [{"transition": "(+1/0)", "above_valence_band_eV": {"HSE06": 2.61, "r2SCAN": 1.57}, "below_conduction_band_in_HSE06_eV": 1.57}, {"transition": "(0/-1)", "above_valence_band_eV": {"HSE06": 2.25, "r2SCAN": 1.5}, "below_conduction_band_in_HSE06_eV": 1.93}], "parts_alone": {"Hf_Ga": {"stable_charges_in_HSE06": [1], "charge_transition_levels": []}, "O_i": {"stable_charges_in_HSE06": [1, 0, -2], "charge_transition_levels": [{"transition": "(+1/0)", "above_valence_band_eV": {"HSE06": 1.45, "PBE0": 1.84, "r2SCAN": 0.64, "r2SCAN_in_the_large_cell": 0.65}, "below_conduction_band_in_HSE06_eV": 2.73}, {"transition": "(0/-2)", "above_valence_band_eV": {"HSE06": 3.29, "PBE0": 3.69, "r2SCAN": 2.34, "r2SCAN_in_the_large_cell": 2.34}, "below_conduction_band_in_HSE06_eV": 0.89}], "levels_of_metastable_charges_between": [{"transition": "(0/-1)", "above_valence_band_eV": {"HSE06": 3.55, "PBE0": 3.94, "r2SCAN": 2.43, "r2SCAN_in_the_large_cell": 2.43}, "below_conduction_band_in_HSE06_eV": 0.64}, {"transition": "(-1/-2)", "above_valence_band_eV": {"HSE06": 3.04, "PBE0": 3.43, "r2SCAN": 2.25, "r2SCAN_in_the_large_cell": 2.26}, "below_conduction_band_in_HSE06_eV": 1.15}]}}, "states": [{"method": "HSE06", "charge": 2, "stable_for_fermi_levels_eV": [0.0, 0.89], "net_spin_μB": 1, "structure": "One O lies between the sites, with 1 O at 1.31 Å and 1 Hf at 2.36 Å. One Hf lies on a 6-fold site of Ga, with 7 O at 2.03 to 2.36 Å. Those two atoms are 2.36 Å apart. Its largest moments, in μB, are 0.59 on O and 0.26 on O.", "energy_eV": {"HSE06": -12508.886}, "of_which_Kumagai_Oba_correction_eV": 0.993, "nearest_atoms": ["O 0.72 0.00 -0.93", "Hf -0.72 0.00 0.93", "O 2.03 0.00 -1.07", "O -0.59 1.71 -0.15", "O -0.58 -1.72 -0.15", "O -2.75 -0.01 0.72", "O 1.19 0.00 1.79", "O -0.93 1.52 2.48", "O -0.93 -1.52 2.49", "Ga -0.92 1.57 -1.98", "Ga -0.92 -1.58 -1.98", "Ga 2.73 0.00 0.82"], "next_state_found": {"method": "HSE06", "higher_by_eV": {"HSE06": 0.21}, "net_spin_μB": 1, "structure": "One O lies between the sites, with 1 O at 1.27 Å, 1 Ga at 2.04 Å and 1 Hf at 2.74 Å. One Hf lies on a 6-fold site of Ga, with 7 O at 2.01 to 2.74 Å. Those two atoms are 2.74 Å apart. Of the host's other atoms, these have drawn together: Ga–Ga from 3.61 to 2.89 Å. Of the host's other atoms, these have drawn apart: Ga–O from 1.83 to 2.88 Å. Its largest moments, in μB, are 0.46 on O and 0.44 on O."}}, {"method": "HSE06", "charge": 1, "stable_for_fermi_levels_eV": [0.89, 2.43], "net_spin_μB": 0, "structure": "One Hf lies on a 6-fold site of Ga, with 7 O at 2.03 to 2.18 Å. One O lies 0.92 Å from a 3-fold site of O, with 1 O at 1.47 Å, 1 Ga at 2.04 Å and 1 Hf at 2.11 Å. Those two atoms are 2.11 Å apart.", "energy_eV": {"HSE06": -12508.0}, "of_which_Kumagai_Oba_correction_eV": 0.36, "nearest_atoms": ["O 0.50 0.52 -0.77", "Hf -0.50 -0.52 0.77", "O -0.68 1.29 -0.33", "O -0.18 -2.16 -0.38", "O -2.52 -0.53 0.48", "Ga -0.67 1.01 -2.37", "O 1.47 -0.54 1.53", "O -0.67 -2.04 2.25", "O -0.66 1.04 2.28", "O 2.42 -0.54 -1.59"], "next_state_found": {"method": "HSE06", "higher_by_eV": {"HSE06": 0.06}, "net_spin_μB": 0, "structure": "One O lies between the sites, with 1 O at 1.43 Å, 2 Ga at 2.20 Å and 1 Hf at 2.34 Å. One Hf lies on a 6-fold site of Ga, with 7 O at 2.02 to 2.34 Å. Those two atoms are 2.34 Å apart."}}, {"method": "HSE06", "charge": 0, "stable_for_fermi_levels_eV": null, "net_spin_μB": 1, "structure": "One O lies between the sites, with 2 Ga at 2.00 to 2.37 Å, 2 O at 2.05 to 2.19 Å and 1 Hf at 2.08 Å. One Hf lies on a 6-fold site of Ga, with 7 O at 2.05 to 2.22 Å. Those two atoms are 2.08 Å apart. Its largest moments, in μB, are 0.63 on O, 0.26 on O and 0.13 on O.", "energy_eV": {"HSE06": -12505.386}, "of_which_Kumagai_Oba_correction_eV": 0}, {"method": "HSE06", "charge": -1, "stable_for_fermi_levels_eV": [2.43, 4.18], "net_spin_μB": 0, "structure": "One Hf lies on a 6-fold site of Ga, with 7 O at 2.03 to 2.32 Å. One O lies between the sites, with 2 Ga at 1.90 Å, 1 Hf at 2.03 Å and 4 O at 2.28 to 2.46 Å. Those two atoms are 2.03 Å apart.", "energy_eV": {"HSE06": -12503.132}, "of_which_Kumagai_Oba_correction_eV": -0.058, "nearest_atoms": ["Hf -0.40 0.00 0.93", "O 0.40 0.00 -0.93", "Ga -0.55 -1.43 -1.73", "Ga -0.55 1.43 -1.74", "O -0.39 -1.87 0.10", "O -0.40 1.87 0.10", "O 1.48 0.00 1.84", "O -2.49 0.00 0.81", "O -0.65 1.54 2.64", "O -0.65 -1.54 2.64", "O 2.80 0.00 -1.27", "O -1.73 0.00 -2.15", "O 0.77 1.55 -3.10", "O 0.76 -1.55 -3.11"], "next_state_found": {"method": "HSE06", "higher_by_eV": {"HSE06": 0.13}, "net_spin_μB": 0, "structure": "One O lies between the sites, with 2 Ga at 1.97 to 2.01 Å, 1 Hf at 2.02 Å and 3 O at 2.32 to 2.52 Å. One O lies between the sites, with 3 Ga at 1.89 to 2.10 Å, 1 Hf at 2.08 Å and 3 O at 2.32 to 2.45 Å. One Hf lies on a 6-fold site of Ga, with 7 O at 2.02 to 2.25 Å. A 3-fold site of O is empty, 1.32 Å from the O, 1.05 Å from the O and 1.82 Å from the Hf."}}], "search": {"charges_tried": [-3, -2, -1, 0, 1, 2], "r2SCAN_relaxations_in_the_small_cell": 368, "r2SCAN_relaxations_in_the_main_cell": 29, "HSE06_relaxations": 26}, "host_crystal": {"lattice": "relaxed in r²SCAN", "primitive_cell_Å": ["0.0000 3.0389 0.0000", "-1.3883 0.0000 5.6397", "6.1273 -1.5195 0.0024"], "atoms_Å": ["Ga 0.7000 0.0000 1.6630", "Ga 4.0390 1.5195 3.9792", "Ga 3.9246 0.0000 1.0480", "Ga 0.8144 1.5195 4.5941", "O 1.1667 0.0000 3.4363", "O 3.5723 1.5195 2.2059", "O 2.0360 0.0000 0.3591", "O 2.7030 1.5195 5.2830", "O 5.0319 0.0000 4.2674", "O -0.2929 1.5195 1.3748"], "static_permittivity_in_r2SCAN_xx_yy_zz": [10.2, 10.4, 12.2], "supercells": {"small": {"atoms": 80, "nearest_image_Å": 9.5}, "main": {"atoms": 170, "nearest_image_Å": 12.6, "matrix": [[-2, -2, -1], [-4, 1, 0], [1, -1, -2]], "k_point": [0.23, -0.188, -0.083]}, "large": {"atoms": 340, "nearest_image_Å": 16.3}}}, "notes_on_the_results": {"notes_with_values_in_HSE06_unless_they_name_another_method": ["O_i(+2) has a state in which atoms of the host have joined or left their sites to take the further holes, which isn't counted. It would lie under the less positive charges for a Fermi level below 0.57 eV.", "In HSE06 the host traps a hole by itself, 0.24 eV from the band's edge, so a further one that a defect holds no more than 0.05 eV deeper isn't counted."]}, "run_times": ["search of many r²SCAN relaxations, four at a time, in the small cell, 10 runs (80 to 81 atoms): 868 to 2,409 s each on 16 vCPUs (AMD EPYC).", "r²SCAN relaxation, in the main cell, 30 runs: 52 to 319 s each on 8 vCPUs (AMD EPYC).", "HSE06 band edges, in the primitive cell (10 atoms): 16 s on 32 vCPUs (AMD EPYC).", "r²SCAN band edges, in the primitive cell, 2 runs (10 atoms): 4 to 44 s each on 32 vCPUs (AMD EPYC).", "HSE06 relaxation, in the main cell, 27 runs: 7 to 25 s each on one H100.", "r²SCAN relaxation, in the large cell: 58 s on 32 vCPUs (AMD EPYC).", "r²SCAN relaxation, in the large cell, 3 runs: 7 to 11 s each on one H100.", "PBE0 relaxation, in the main cell, 4 runs: 6 to 13 s each on one H100.", "PBE0 band edges, in the primitive cell (10 atoms): 13 s on 32 vCPUs (AMD EPYC)."]}